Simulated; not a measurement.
{"formula": "ScGaO3", "space_group": "C2/c", "property": "Seebeck coefficient against doping and temperature", "of": {"carriers": "holes"}, "method": {"name": "Boltzmann equation at a constant relaxation time, on HSE06's bands with spin–orbit coupling, as our own script fitted them to its levels and r²SCAN's", "program": "The DFT code and BoltzTraP2 26.3.1"}, "notes": ["BoltzTraP2 interpolated the bands from 203 k-points that symmetry leaves distinct, and misses further points near the edges by about 1 meV.", "Each mass is that of one parabolic band with as many holes and the same conductivity or Seebeck coefficient.", "The values without an axis are for grains of all orientations side by side. In so low a symmetry the axes are the conductivity's principal ones, which are found anew at each doping and temperature.", "While one sign of carrier conducts, the coefficient depends on how the relaxation time changes with energy, and not on its length. The second set of values has scattering in proportion to the density of states, which in doped crystals missed measurements by more, nearly always falling short, and sometimes had the wrong sign.", "The highest power factor is sought among the dopings of 10¹⁷ to 10²¹ per cm³ that give the coefficient the carriers' own sign, and leave the Fermi level within 0.5 eV of the gap.", "Doping only moves the Fermi level in the static crystal's bands, which is crude at 10²¹ per cm³. Phonon drag and polarons are left out, and whether the crystal can be so doped or so heated isn't calculated.", "The remaining notes are on the crystal's structure and ground state.", "The gap in r²SCAN is typically 20 to 30% too narrow, by our tests."], "caution": "Some of these results are doubtful; see the notes after them.", "structure": {"cell": {"a": 9.752, "b": 9.09, "c": 5.386, "beta": 100.1}, "sites": [["Sc", "4e", 0, 0.0962, 0.25], ["Sc", "4e", 0, 0.7188, 0.25], ["Ga", "8f", 0.1953, 0.4077, 0.3], ["O", "8f", 0.1113, 0.0919, 0.6245], ["O", "8f", 0.1133, 0.2547, 0.1121], ["O", "8f", 0.138, 0.4244, 0.6116]], "relaxed_in": "r²SCAN", "starting_structure": "a calculated one from the Alexandria database"}, "values": {"net_doping_per_cm3": [1e+18, 1e+19, 1e+20, 1e+21], "seebeck_coefficient_microvolt_per_K": {"300 K": [633, 436, 245, 96], "600 K": [723, 525, 328, 138], "900 K": [757, 558, 360, 162]}, "seebeck_coefficient_with_scattering_by_density_of_states_microvolt_per_K": {"300 K": [568, 371, 184, 58], "600 K": [665, 467, 272, 99], "900 K": [712, 513, 316, 126]}, "seebeck_coefficient_by_axis_microvolt_per_K": {"best conducting": {"300 K": [637, 440, 250, 99], "600 K": [726, 527, 330, 138], "900 K": [756, 558, 359, 160]}, "second": {"300 K": [645, 447, 256, 102], "600 K": [736, 538, 340, 150], "900 K": [771, 572, 374, 177]}, "third": {"300 K": [602, 405, 212, 60], "600 K": [684, 486, 290, 109], "900 K": [732, 534, 337, 148]}}, "conductivity_over_relaxation_time_1e18_per_ohm_m_s": {"300 K": [0.012, 0.12, 1.2, 12], "600 K": [0.011, 0.11, 1.1, 10], "900 K": [0.0095, 0.095, 0.94, 8.5]}, "conductivity_over_relaxation_time_by_axis_1e18_per_ohm_m_s": {"best conducting": {"300 K": [0.025, 0.25, 2.5, 25], "600 K": [0.023, 0.23, 2.3, 22], "900 K": [0.02, 0.2, 2.0, 18]}, "second": {"300 K": [0.0064, 0.065, 0.65, 6.8], "600 K": [0.0065, 0.065, 0.65, 6.3], "900 K": [0.0058, 0.058, 0.58, 5.4]}, "third": {"300 K": [0.0058, 0.057, 0.54, 3.4], "600 K": [0.0039, 0.039, 0.37, 2.8], "900 K": [0.0028, 0.028, 0.27, 2.2]}}, "fermi_level_below_the_valence_band_top_eV": {"300 K": [-0.12, -0.06, 0.0, 0.11], "600 K": [-0.31, -0.19, -0.07, 0.09], "900 K": [-0.52, -0.34, -0.16, 0.05]}, "conductivity_mass_in_electron_masses": {"300 K": [2.3, 2.3, 2.3, 2.4], "600 K": [2.5, 2.5, 2.5, 2.7], "900 K": [3.0, 3.0, 3.0, 3.3]}, "seebeck_mass_in_electron_masses": {"300 K": [3.0, 3.0, 3.0, 3.4], "600 K": [3.0, 3.0, 2.9, 2.7], "900 K": [2.6, 2.6, 2.5, 2.3]}, "highest_power_factor_over_relaxation_time_1e10_W_per_m_K2_s": {"300 K": 11, "600 K": 21, "900 K": 23}, "doping_at_that_power_factor_per_cm3": {"300 K": 7e+20, "600 K": 7e+20, "900 K": 7e+20}, "seebeck_coefficient_at_that_power_factor_microvolt_per_K": {"300 K": 113, "600 K": 172, "900 K": 189}, "gap_of_these_bands_eV": 5.3}, "ground_state": {"method": "r²SCAN", "program": "dft", "energy_above_hull_meV_per_atom": 7, "magnetic_order": "none"}, "notes_on_the_results": {"notes": ["The bands are r²SCAN's, corrected by a fit to HSE06's own levels at 39 k-points. Near the edges the fit misses a point that is left out of it by about 2 meV, on average.", "The bands have a gap of 5.30 eV, against a gap of 4.19 eV in r²SCAN with spin–orbit coupling.", "Within 0.3 eV of their top, the valence bands have maxima at the zone-boundary point k = (1, 0, 0) (one valley). Here k is in the reciprocal axes of the conventional cell. Valleys with a barrier of under 15 meV between them count as one.", "The remaining notes are on the crystal's structure and ground state.", "The crystal lies 7 meV per atom above another structure of this formula, one from the Materials Project in space group P6_3cm."], "on_the_method": {"known_error": "In our only tests with gaps over 1 eV in r²SCAN, on three oxides and TiCoSb, whose gaps reach 2.2 eV, it fell short of all 14 measured coefficients, typically by a third."}}, "run_times": {"this_property": ["r²SCAN+SOC single point with band energies, 6 runs (20 atoms, 48 k-points): from 14 s (bands at 9 k-points) to 35 s (bands at 73 k-points) on 16 vCPUs (AMD EPYC), summing to 2.5 min.", "Gaussian-process model of a hybrid's correction to the bands, 3 runs: 1 to 2 s each on 4 vCPUs (AMD EPYC), summing to 5 s.", "HSE06+SOC single point with band energies, 3 runs (20 atoms, 16 k-points, light settings): from 2.5 min to 4.5 min (both of those: bands at 9 k-points) on 16 vCPUs (AMD EPYC), summing to 9.9 min.", "BoltzTraP2, band interpolation and Boltzmann transport (20 atoms, 11 bands, 203 irreducible k-points): 5 s on 4 vCPUs (AMD EPYC).", "BoltzTraP2, band interpolation and search for valleys (20 atoms, 11 bands, 203 irreducible k-points): 3 s on 4 vCPUs (AMD EPYC).", "Together these used 3.3 vCPU-hours."]}}